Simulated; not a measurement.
{"formula": "BiTaS4", "space_group": "C2/m", "property": "band gap", "method": {"name": "HSE06, without phonons or spin–orbit coupling, but for the values that name the coupling", "program": "dft", "known_error": "In our tests HSE06 closed several narrow gaps, of up to 0.3 eV, and an optical one of 0.75 eV. A zero can also be false where the real crystal has a lower symmetry."}, "notes": ["The calculation keeps the crystal's symmetry, so it could miss a gap that needs orbitals or charges to order, or atoms to pair."], "caution": "The crystal's structure or ground state is in some doubt; see the notes after the results.", "structure": {"cell": {"a": 13.141, "b": 3.658, "c": 6.718, "beta": 118.9}, "sites": [["Bi", "2a", 0, 0, 0], ["Ta", "2d", 0, 0.5, 0.5], ["S", "4i", 0.1222, 0, 0.7599], ["S", "4i", 0.3733, 0, 0.6681]], "relaxed_in": "r²SCAN+rVV10", "starting_structure": "a calculated one from the Alexandria database"}, "values": {"band_gap_eV": 0.0, "band_gap_with_spin_orbit_eV": 0.0}, "ground_state": {"method": "r²SCAN+rVV10", "program": "dft", "energy_above_hull_meV_per_atom": 67, "band_gap_eV": 0.0, "band_gap_with_spin_orbit_eV": 0.0, "magnetic_order": "none"}, "notes_on_the_results": {"notes": ["The bands touch, cross or nearly do, so any gap is under 0.05 eV.", "The band edges aren't followed once the gap has closed, so how far the bands overlap or have crossed is unknown.", "When HSE06 is made self-consistent with spin–orbit coupling, any gap is still under 0.05 eV.", "The remaining notes are on the crystal's structure and ground state.", "The ground state's bands, in r²SCAN+rVV10, touch or overlap only slightly, and that functional can close a real gap."]}, "run_times": {"this_property": ["HSE06 single point with band energies (6 atoms, 108 k-points, bands at 8 k-points): 16 s on 16 vCPUs (AMD EPYC).", "HSE06 single point (6 atoms, 108 k-points): 12 s on 16 vCPUs (AMD EPYC).", "HSE06+SOC single point with band energies (6 atoms, 108 k-points, bands at 2 k-points): 1.8 min on 16 vCPUs (AMD EPYC).", "Together these used 36 vCPU-minutes."]}}